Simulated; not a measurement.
{"formula": "CuAlSiSe4", "space_group": "I-4", "property": "infrared spectrum", "method": {"name": "r²SCAN, from the harmonic vibrations at Γ and the Born charges", "program": "dft", "known_error": "In our tests of r²SCAN on 200 measured infrared and Raman lines of 41 crystals, half of the frequencies were within 1.6% and nine in ten within 7%, soft ones worst, but no intensity was compared with a measurement."}, "notes": ["By symmetry, the optical modes are 3A, seen in Raman spectra alone; and 5B + 5E, seen in both Raman and infrared spectra.", "Only a few kinds of bond are examined in naming a mode's motion, so it may also stretch others.", "The lines are at their harmonic, transverse frequencies. Stability away from Γ wasn't calculated. Intensities are areas, averaged over directions and for a mole of the formula as it's written. A relative one has the largest as 100, and is null where symmetry forbids the line. Brackets give the direction of the field that is absorbed. Only the main shares of the kinetic energy are given.", "The remaining notes are on the crystal's structure and ground state.", "r²SCAN puts Cu's and Ag's filled d levels too high, so such a compound's gap is typically 0.6 to 1.1 eV too narrow, and can close."], "caution": "Some of these results are doubtful; see the notes after them.", "structure": {"cell": {"a": 5.627, "c": 10.281}, "sites": [["Cu", "2a", 0, 0, 0], ["Al", "2b", 0, 0, 0.5], ["Si", "2c", 0, 0.5, 0.25], ["Se", "8g", 0.2443, 0.2537, 0.367]], "relaxed_in": "r²SCAN", "starting_structure": "a calculated one, made by putting other elements into a structure from the Materials Project or the Crystallography Open Database and relaxing it with the learned potential PET-OMat"}, "values": {"infrared_active_lines": 10, "strongest_line_cm-1": 342, "its_intensity_km_per_mol": 689, "total_intensity_km_per_mol": 1991, "highest_polar_longitudinal_frequency_cm-1": 436, "lines": [{"frequency_cm-1": 74, "symmetry": "E (⊥ c)", "relative_intensity": 1, "raman_active": true, "kinetic_energy": "Se 63%, Cu 33%"}, {"frequency_cm-1": 102, "symmetry": "B (∥ c)", "relative_intensity": 0, "raman_active": true, "kinetic_energy": "Cu 53%, Se 34%"}, {"frequency_cm-1": 128, "symmetry": "E (⊥ c)", "relative_intensity": 1, "raman_active": true, "kinetic_energy": "Se 66%, Cu 17%"}, {"frequency_cm-1": 140, "symmetry": "A", "relative_intensity": null, "raman_active": true, "kinetic_energy": "Se 100%"}, {"frequency_cm-1": 151, "symmetry": "B (∥ c)", "relative_intensity": 3, "raman_active": true, "kinetic_energy": "Se 86%"}, {"frequency_cm-1": 177, "symmetry": "E (⊥ c)", "relative_intensity": 3, "raman_active": true, "kinetic_energy": "Se 61%, Cu 35%"}, {"frequency_cm-1": 186, "symmetry": "A", "relative_intensity": null, "raman_active": true, "kinetic_energy": "Se 100%"}, {"frequency_cm-1": 193, "symmetry": "B (∥ c)", "relative_intensity": 3, "raman_active": true, "kinetic_energy": "Se 68%, Cu 27%"}, {"frequency_cm-1": 223, "symmetry": "A", "relative_intensity": null, "raman_active": true, "kinetic_energy": "Se 100%"}, {"frequency_cm-1": 335, "symmetry": "B (∥ c)", "relative_intensity": 88, "raman_active": true, "kinetic_energy": "Al 55%, Se 29%, Si 16%", "motion": "stretches Al–Se"}, {"frequency_cm-1": 342, "symmetry": "E (⊥ c)", "relative_intensity": 100, "raman_active": true, "kinetic_energy": "Al 75%, Se 21%", "motion": "stretches Al–Se"}, {"frequency_cm-1": 387, "symmetry": "B (∥ c)", "relative_intensity": 13, "raman_active": true, "kinetic_energy": "Si 66%, Al 24%", "motion": "stretches Si–Se"}, {"frequency_cm-1": 417, "symmetry": "E (⊥ c)", "relative_intensity": 76, "raman_active": true, "kinetic_energy": "Si 79%, Se 15%", "motion": "stretches Si–Se"}]}, "ground_state": {"method": "r²SCAN", "program": "dft", "energy_above_hull_meV_per_atom": 9, "magnetic_order": "none"}, "notes_on_the_results": {"notes": ["The second strongest line, at 335 cm⁻¹, is 88% as strong as the strongest, so a small error could make them change places.", "The Born charges, as means over directions and each element's atoms, are 0.77 for Cu, 2.60 for Al, 2.73 for Si and −1.52 for Se. A line's dipole needn't follow from the mean Born charges, since their principal values run from −2.41 to −0.89 for Se."]}, "run_times": {"this_property": ["r²SCAN DFPT Γ-point phonons, permittivity and Born charges with their ground state (7 atoms, 5×5×5 k-mesh, further k-points of its own for the field's response): 26 s on 16 vCPUs (AMD EPYC)."]}}